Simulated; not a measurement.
{"formula": "NaVSe2", "space_group": "R-3m", "property": "infrared spectrum", "method": {"name": "r²SCAN+U (U = 1 eV on V), from the harmonic vibrations at Γ and the Born charges, with those charges from Berry phases, and with the electronic permittivity in HSE06", "program": "dft", "known_error": "In our tests of r²SCAN on 200 measured infrared and Raman lines of 41 crystals, half of the frequencies were within 1.6% and nine in ten within 7%, soft ones worst, but no intensity was compared with a measurement; none of those tests was on a magnet or was in r²SCAN+U."}, "notes": ["By symmetry, the optical modes are A1g + Eg, seen in Raman spectra alone; and 2A2u + 2Eu, seen in infrared spectra alone.", "Only a few kinds of bond are examined in naming a mode's motion, so it may also stretch others.", "The magnetic order has less symmetry than the atoms, and the modes are averaged over its domains, so any splitting that it causes is left out.", "The lines are at their harmonic, transverse frequencies. Stability away from Γ wasn't calculated. Intensities are areas, averaged over directions and for a mole of the formula as it's written. A relative one has the largest as 100, and is null where symmetry forbids the line. Brackets give the direction of the field that is absorbed. Only the main shares of the kinetic energy are given.", "HSE06, or a U, can also open a gap in a crystal that is really a metal, and an insulator's response then doesn't apply to it.", "The remaining notes are on the crystal's structure and ground state.", "Without a U, r²SCAN can turn an insulating sulfide or selenide with moments into a metal, as r²SCAN did GaV₄S₈ in our tests, though most such metals had no gap in HSE06 either.", "r²SCAN can give a metal moments that are too large, or that the real one lacks, and can choose the wrong order."], "caution": "Some of these results are doubtful; see the notes after them.", "structure": {"cell": {"a": 3.754, "c": 20.597}, "sites": [["Na", "3a", 0, 0, 0], ["V", "3b", 0, 0, 0.5], ["Se", "6c", 0, 0, 0.2361]], "relaxed_in": "r²SCAN", "starting_structure": "a calculated one from the Materials Project"}, "values": {"infrared_active_lines": 4, "strongest_line_cm-1": 184, "its_intensity_km_per_mol": 1309, "total_intensity_km_per_mol": 1516, "highest_polar_longitudinal_frequency_cm-1": 292, "lines": [{"frequency_cm-1": 131, "symmetry": "Eu (⊥ c)", "relative_intensity": 1, "raman_active": false, "kinetic_energy": "Na 87%"}, {"frequency_cm-1": 138, "symmetry": "Eg", "relative_intensity": null, "raman_active": true, "kinetic_energy": "Se 100%"}, {"frequency_cm-1": 182, "symmetry": "A2u (∥ c)", "relative_intensity": 13, "raman_active": false, "kinetic_energy": "Na 89%"}, {"frequency_cm-1": 184, "symmetry": "Eu (⊥ c)", "relative_intensity": 100, "raman_active": false, "kinetic_energy": "V 68%, Se 29%", "motion": "stretches V–Se"}, {"frequency_cm-1": 185, "symmetry": "A1g", "relative_intensity": null, "raman_active": true, "kinetic_energy": "Se 100%"}, {"frequency_cm-1": 285, "symmetry": "A2u (∥ c)", "relative_intensity": 2, "raman_active": false, "kinetic_energy": "V 78%, Se 21%", "motion": "stretches V–Se"}]}, "ground_state": {"method": "r²SCAN", "program": "dft", "energy_above_hull_meV_per_atom": 0, "magnetic_order": "ferromagnetic", "kind_of_order_is_decided_in_this_method": false}, "notes_on_the_results": {"notes": ["Those differ slightly, which adds to the error of any difference between the runs, and can by itself fail a check.", "In r²SCAN the gap is under 0.3 eV, so the crystal was relaxed again in r²SCAN+U, with a U of 1 eV on V. These results are for that crystal, and the structure that is given is the one from which it began. The new cell is 1.2% larger, and its gap on the k-mesh is 0.36 eV. The field's first k-mesh was too coarse, so HSE06's response is from a finer one. In our tests HSE06's electronic permittivity was 5% below the measured one in MnO, and 7 to 25% below PBEsol+U's in four oxides.", "The Born charges, as means over directions and each element's atoms, are 1.31 for Na, 3.35 for V and −2.33 for Se. A line's dipole needn't follow from the mean Born charges, since their principal values run from 1.05 to 1.83 for Na, from 0.74 to 4.65 for V and from −2.85 to −1.29 for Se.", "The crystal has no gap in r²SCAN, and a separate run found one of 0.86 eV in HSE06.", "The remaining notes are on the crystal's structure and ground state.", "The magnetic order is undecided, since an order that lay near or below parallel spins in rougher runs has no final run on this structure.", "A distortion to a lower symmetry strains the crystal by up to 1.4%, which is averaged out in the structure that is given."]}, "run_times": {"this_property": ["r²SCAN+U single point, 5 runs (spin-polarised): from 9 s (8 atoms, 36 k-points, light settings) to 52 s (8 atoms, 60 k-points) on 4 vCPUs, summing to 1.8 min.", "r²SCAN+U single point, 2 runs (8 atoms, spin-polarised): 14 s (240 k-points) and 16 s (288 k-points) on 16 vCPUs (AMD EPYC).", "r²SCAN+U search for the lowest filling of the orbitals, 2 runs (8 atoms, 16 k-points, spin-polarised, light settings): 11 s to 3.0 min each on 4 vCPUs (AMD EPYC).", "r²SCAN+U relaxation (8 atoms, 135 k-points, spin-polarised, 5 steps): 16 s on 16 vCPUs (AMD EPYC).", "r²SCAN+U single point with band energies (4 atoms, 500 k-points, bands at 379 k-points, spin-polarised): 10 s on 16 vCPUs (AMD EPYC).", "r²SCAN+U single point with band energies, 2 runs (4 atoms, 500 k-points, spin-polarised): 23 s (bands at 26 k-points) and 23 s (bands at 10 k-points) on 4 vCPUs (Intel Xeon).", "r²SCAN+U finite-difference Γ-point phonons with their ground state (4 atoms, 500 k-points, spin-polarised): 2.2 min on 16 vCPUs (AMD EPYC).", "r²SCAN+U single point with Berry-phase polarisation, 9 runs (4 atoms, 10×10×10 k-mesh, spin-polarised): 19 to 54 s each on 16 vCPUs, summing to 5.1 min.", "HSE06 single point (4 atoms, 100 k-points, spin-polarised): 2.5 min on 16 vCPUs (AMD EPYC).", "HSE06 DFPT permittivity and Born charges with their ground state (4 atoms, 100 k-points, spin-polarised): 18 min on 16 vCPUs (AMD EPYC).", "PBEsol+U single point, 14 runs (spin-polarised): from 7 s (8 atoms, 36 k-points, light settings) to 55 s (8 atoms, 60 k-points) on 4 vCPUs, summing to 3.7 min.", "PBEsol+U search for the lowest filling of the orbitals, 2 runs (8 atoms, 16 k-points, spin-polarised, light settings): 7 to 99 s each on 4 vCPUs (AMD EPYC).", "PBEsol+U single point with band energies, 3 runs (4 atoms, 500 k-points, spin-polarised): from 14 s (bands at 10 k-points) to 26 s (bands at 378 k-points) on 4 vCPUs (AMD EPYC), summing to 55 s.", "HSE06 DFPT permittivity and Born charges with their ground state (4 atoms, 405 k-points, further k-points of its own for the field's response, spin-polarised): 32 min on 32 vCPUs (AMD EPYC).", "Together these used 26 vCPU-hours."]}}